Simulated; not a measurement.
{"formula": "La2IrSn4", "space_group": "Amm2", "property": "orbital make-up of the electronic states", "method": {"name": "r²SCAN, with Löwdin's projections of the states", "program": "our DFT code", "known_error": "In our tests on 61 crystals, our DFT code and VASP agreed within 0.05 eV on a centre and 1 point on a share nine times in ten, but another choice of orbitals often changes a share by 10 to 60% of itself, and typically moves a centre by 0.1 eV, or by 0.3 for an early metal's d and 0.7 for a metal's p."}, "notes": ["Our DFT code projects the states on free atoms' orbitals, made orthogonal by Löwdin's method, and our own script averages over energy, so counts and shares are approximate.", "A shell's centre is the mean energy of the middle 80% of its filled states, over all its element's atoms, and its marks are the means around their 10% and 90% points. Its count includes its share of the bonds, so a formally empty shell has one too.", "Energies are from the Fermi level, and states are counted down to −12 eV, or −17 for La 5d, Sn 5s and Sn 5p. A shell may have gaps between its marks, so its centre is a mean and needn't be a level. Weight in a distant band can pull a mark far out, and the centre too.", "Densities of states are of both spins, and are converged to about 5%, except beside narrow peaks and in dips. Those at the Fermi level are averaged over about 0.1 eV, so beside a steep edge they take in its tail.", "The rest of the states lies in shells that aren't named, such as most elements' outer s, or in no orbital, as between the atoms. Most metals' empty p shells aren't projected on, so their neighbours' counts and shares take in part of that weight.", "The d shell of La is wide enough to take in part of the neighbours' states, so its weight in the filled states and at the Fermi level can be too high.", "The f shell of La is empty in the free atom, so its count is mixed in from other states, and its weight in the filled states and at the Fermi level depends much on the projection.", "These states are calculated without spin–orbit coupling, which would split Ir 5d and Sn 5p."], "values": {"filled_shells": {"La 5d": {"electrons_per_atom": 2.2, "centre_eV": -2.11, "lower_mark_eV": -7.0, "upper_mark_eV": -0.4}, "La 4f": {"electrons_per_atom": 0.2, "centre_eV": -1.38, "lower_mark_eV": -4.7, "upper_mark_eV": -0.2}, "Ir 5d": {"electrons_per_atom": 8.2, "centre_eV": -2.7, "lower_mark_eV": -4.6, "upper_mark_eV": -0.9}, "Sn 5s": {"electrons_per_atom": 1.4, "centre_eV": -7.4, "lower_mark_eV": -9.2, "upper_mark_eV": -3.5}, "Sn 5p": {"electrons_per_atom": 2.6, "centre_eV": -2.52, "lower_mark_eV": -6.1, "upper_mark_eV": -0.6}}, "states_at_the_fermi_level_per_eV_per_atom": 0.5, "mean_states_per_eV_per_atom_in_ranges_from_the_fermi_level": {"−1.5 to 0 eV": 0.69, "−0.3 to 0 eV": 0.52, "0 to 0.3 eV": 0.49, "0 to 1.5 eV": 0.46}, "shares_at_the_fermi_level_percent": {"Sn 5p": 38, "La 5d": 31, "Ir 5d": 16, "La 4f": 6, "Sn 5s": 5, "the rest": 4}, "states_at_the_fermi_level_per_eV_per_atom_of_its_element": {"La 5d": 0.54, "La 4f": 0.1, "Ir 5d": 0.58, "Sn 5s": 0.047, "Sn 5p": 0.34}}, "structure": {"cell": {"a": 4.593, "b": 4.624, "c": 17.909}, "sites": [["La", "2a", 0, 0, 0], ["La", "2b", 0.5, 0, 0.2148], ["Ir", "2a", 0, 0, 0.7945], ["Sn", "2a", 0, 0, 0.367], ["Sn", "2a", 0, 0, 0.6506], ["Sn", "2b", 0.5, 0, 0.5475], ["Sn", "2b", 0.5, 0, 0.8664]], "relaxed_in": "r²SCAN", "starting_structure": "a calculated one from the Materials Project"}, "ground_state": {"method": "r²SCAN", "program": "our DFT code", "energy_above_hull_meV_per_atom": 50, "magnetic_order": "none"}, "notes_on_the_results": {"notes": ["Within 1.5 eV of the Fermi level the density of states, per eV and atom and averaged over about 0.1 eV, is highest (0.98) at −0.65 eV. It stays above half of that from −2.18 to +0.13 eV, which reaches beyond those 1.5 eV. Within 1.5 eV of the Fermi level it is lowest (0.30) at +0.85 eV.", "The remaining notes are on the crystal's structure and ground state.", "The crystal lies 50 meV per atom above another structure of this formula, one built by analogy in space group Pnma."]}, "run_times": {"this_property": ["Our DFT code, r²SCAN single point with density of states (7 atoms, 8×8×8 k-mesh, 3,150-point k-mesh for the density of states): 58 s on 16 vCPUs (AMD EPYC)."]}}